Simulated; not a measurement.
{"formula": "HgNpGeI6", "space_group": "P312", "property": "Bader charges", "method": {"name": "r²SCAN+rVV10, with Bader's analysis of the density", "program": "our DFT code", "known_error": "In our tests on over 100 crystals, our DFT code's and VASP's mean charges of an element differed by 0.01 e in the median, and by about 0.3 e at most, in perchlorates, where our DFT code's match a calculation with all the electrons."}, "notes": ["A Bader charge is not an oxidation state: in a salt it's usually smaller, and in an alloy it also counts how the atoms share the space.", "Our own script averages the atoms' charges, and gives any maximum of the density on a bond between two like atoms of a non-metal or metalloid to those atoms.", "The values leave out spin–orbit coupling.", "The remaining notes are on the crystal's structure and ground state.", "A partly filled 5f shell has several states in r²SCAN, and a calculation can end in one that is up to 0.1 eV per atom above the lowest, with another gap and another ranking of the magnetic orders.", "The ground state's moments on neptunium are the spins alone, without the orbital moments that spin–orbit coupling brings. The real moments on neptunium, and their order, may be quite different, or they may vanish.", "r²SCAN puts the filled 5f levels of neptunium too high and the empty ones too low, so the real gap may be much wider than r²SCAN's, as it was by 1.5 to 2 eV in our tests of three dioxides.", "r²SCAN+rVV10 can choose the wrong magnetic order, or give one to a crystal that really has none."], "caution": "The crystal's structure or ground state is in some doubt; see the notes after the results.", "values": {"mean_charges_e": {"Hg": 0.04, "Np": 1.87, "Ge": 0.76, "I": -0.45}, "mean_basin_volumes_Å3": {"Hg": 38.9, "Np": 21.6, "Ge": 19.2, "I": 49.9}}, "structure": {"cell": {"a": 7.63, "c": 7.777}, "sites": [["Hg", "1a", 0, 0, 0], ["Np", "1d", "1/3", "2/3", 0.5], ["Ge", "1f", "2/3", "1/3", 0.5], ["I", "6l", -0.002, 0.357, 0.7216]], "relaxed_in": "r²SCAN+rVV10", "starting_structure": "a calculated one from the Alexandria database"}, "ground_state": {"method": "r²SCAN+rVV10", "program": "our DFT code", "energy_above_hull_meV_per_atom": 129, "magnetic_order": "antiferromagnetic"}, "notes_on_the_results": {"notes": ["The basins leave out 3% of the cell, where the density is under 0.001 electrons per bohr³.", "The remaining notes are on the crystal's structure and ground state.", "The crystal's relaxation moved far from the starting structure.", "The crystal's strongest bonds, judged by their lengths, formed layers before its relaxation, and now form a three-dimensional network.", "The spins lie 7.6 Å or more apart and hardly couple, so they would be paramagnetic at all but the lowest temperatures.", "The ground state's band edges weren't searched for again with spin–orbit coupling, so its gap with that may be too wide."]}, "run_times": {"this_property": ["Our DFT code, r²SCAN+rVV10 single point with Bader charges (18 atoms, 90 k-points, spin-polarised): 2.9 min on 16 vCPUs (Intel Xeon)."]}}